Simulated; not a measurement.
{"formula": "AgF", "space_group": "Fm-3m", "property": "relaxed structure and ground state", "method": {"name": "r²SCAN+rVV10", "program": "dft", "in_general": "The crystal is relaxed with density functional theory in a plane-wave PAW code, using r²SCAN+rVV10, with spin. That is r²SCAN, a meta-GGA functional, with the nonlocal rVV10 term for dispersion forces. DFT starts from a learned potential's guess (PET-MAD or PET-OMat) where that lies near the starting structure, and from the starting structure too where the guess goes far. A few collinear magnetic orders are tried wherever a moment survives, and the relaxation keeps the starting symmetry unless such an order lowers it. All this is at 0 K, for perfectly ordered crystals, without zero-point energy, spin–orbit coupling or a Hubbard U."}, "values": {"volume_Å3_per_atom": 14.57, "density_g_per_cm3": 7.23, "formation_energy_eV_per_atom": -1.139, "cohesive_energy_eV_per_atom": 3.17, "band_gap_eV": 0.0, "magnetic_order": "none"}, "structure": {"cell": {"a": 4.885}, "sites": [["Ag", "4a", 0, 0, 0], ["F", "4b", 0.5, 0.5, 0.5]], "relaxed_in": "r²SCAN+rVV10", "starting_structure": "a measured one from the Crystallography Open Database", "before_relaxation": {"space_group": "Fm-3m", "cell": {"a": 4.92}, "sites": [["Ag", "4a", 0, 0, 0], ["F", "4b", 0.5, 0.5, 0.5]]}}, "measured": ["Measured at an unlisted temperature: a = 4.920 Å (Wyckoff, Crystal Structures, volume 1, 1963; COD 9008598). The relaxed volume is 2.1% smaller."], "notes_on_the_results": {"notes": ["Relaxed AgF: space group Fm-3m, 2 atoms in the primitive cell, 14.57 Å³ per atom, 7.23 g/cm³", "Neighbours: Ag has 6 F at 2.44 Å [AgF₆ octahedron]. F has 6 Ag at 2.44 Å. The shortest Ag–Ag distance is 3.45 Å.", "Formation energy: −1.139 eV per atom, from fcc Ag (space group Fm-3m) and F₂ molecules.", "Magnetism: no moments. No lower state came from starting with parallel or opposed spins.", "Band gap (r²SCAN+rVV10): none, as the valence and conduction bands overlap, by at least 0.14 eV. The density of states at the Fermi level, averaged over about 0.1 eV, is 0.09 per eV per atom."]}, "run_times": {"this_calculation": ["r²SCAN+rVV10 single point, 7 runs: from 1 s (2 atoms, 9×9×9 k-mesh, light settings) to 11 s (4 atoms, 432 k-points, spin-polarised, light settings) on 4 vCPUs (Intel Xeon), summing to 39 s.", "r²SCAN+rVV10 relaxation, 2 runs (2 atoms): 9 s (19×19×19 k-mesh, 3 steps) and 10 s (14×14×14 k-mesh, 4 steps) on 4 vCPUs (Intel Xeon).", "r²SCAN+rVV10 single point with band energies, 3 runs (2 atoms, 12×12×12 k-mesh): from 2 s (bands at 16 k-points) to 6 s (bands at 692 k-points) on 4 vCPUs (Intel Xeon), summing to 11 s.", "Together these used 4.6 vCPU-minutes."]}}